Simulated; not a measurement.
{"series": "Wet etching of B(NH₂)₂–NHB(NH₂)₂, with 3 further water molecules", "what_changes": "the etchant", "about": "These values are gathered from the members' own records, and the series may have further members that aren't given here. A pair of members is compared in the methods that have both. The methods disagree on it if two put it in opposite orders, each by more than any stated margin, and it's otherwise too close to tell if one is within that margin. Signs are counted likewise. A percentage is null where the mean size is within the margin. Agreement between methods doesn't show that they're right.", "quantities": [{"quantity": "the free-energy barrier at 25 °C, in kJ/mol, as the largest rise from the separate reactants, their complex or an intermediate", "methods_and_checks": ["Each cluster is a free molecule, whose name gives the bond that breaks after a dash, or as atoms 1 and 2 of its SMILES, and one step's rate isn't a film's etch rate. The functionals' values are def2-TZVPD single points by PySCF 2.15.1, in SMD water unless another continuum is named, on B3LYP-D4's structures, which a learned potential proposed, and with B3LYP-D4's vibrations. Any CCSD(T) is Psi4 1.11's DLPNO, with MP2's correction to the basis limit and ωB97M-V's solvation. The separate reactants are the cluster alone, and the etchant with its waters, each at 1 mol/L but for water, which is pure. Every method's barrier is along the path whose top is the lowest found by ωB97M-V, though it may start from a minimum beside that path, and every method's highest free energy is on that same path, which needn't be the lowest by the other methods. These calculations missed their check against measurements. ωB97M-V's barriers are 13 kJ/mol (17%) off on average for molecules in water, and order 49 of 53 clearly different pairs rightly, but its differences are about as far off as the measured ones are large. Against films' etch rates it's 27 kJ/mol (30%) off for Si, Ge and their compounds, and 44 (54%) too low for metals' oxides. It orders only 24 of 35 clear pairs of films rightly, and wrongly makes nitride faster than silica in dilute HF, and Ge slower than Si in H₂O₂.", {"for": ["OH⁻", "H₃O⁺ (hydrolysis)", "water, helped by H₃PO₄"], "about": "Water's own path also runs in such a bath, so a barrier above water's doesn't mean that this etchant slows the step."}, {"for": ["HF with H₃O⁺"], "about": "The etchant's parts start together, and the cost of bringing them together from a dilute bath is left out."}]}, {"quantity": "the path's highest free energy above the separate reactants at 25 °C, in kJ/mol", "methods_and_checks": ["Each cluster is a free molecule, whose name gives the bond that breaks after a dash, or as atoms 1 and 2 of its SMILES, and one step's rate isn't a film's etch rate. The functionals' values are def2-TZVPD single points by PySCF 2.15.1, in SMD water unless another continuum is named, on B3LYP-D4's structures, which a learned potential proposed, and with B3LYP-D4's vibrations. Any CCSD(T) is Psi4 1.11's DLPNO, with MP2's correction to the basis limit and ωB97M-V's solvation. The separate reactants are the cluster alone, and the etchant with its waters, each at 1 mol/L but for water, which is pure. Every method's barrier is along the path whose top is the lowest found by ωB97M-V, though it may start from a minimum beside that path, and every method's highest free energy is on that same path, which needn't be the lowest by the other methods. These calculations missed their check against measurements. ωB97M-V's barriers are 13 kJ/mol (17%) off on average for molecules in water, and order 49 of 53 clearly different pairs rightly, but its differences are about as far off as the measured ones are large. Against films' etch rates it's 27 kJ/mol (30%) off for Si, Ge and their compounds, and 44 (54%) too low for metals' oxides. It orders only 24 of 35 clear pairs of films rightly, and wrongly makes nitride faster than silica in dilute HF, and Ge slower than Si in H₂O₂.", {"for": ["OH⁻", "H₃O⁺ (hydrolysis)", "water, helped by H₃PO₄"], "about": "Water's own path also runs in such a bath, so a barrier above water's doesn't mean that this etchant slows the step."}, {"for": ["HF with H₃O⁺"], "about": "The etchant's parts start together, and the cost of bringing them together from a dilute bath is left out."}], "members": [{"member": "water", "ωB97M-V": 96.9, "PBE0-D3(BJ)": 90.4, "r²SCAN-D4": 82.5, "LC-ωPBE-D3(BJ)": 95.9, "ωB97M-V in C-PCM": 107.8}, {"member": "OH⁻", "ωB97M-V": 97.1, "PBE0-D3(BJ)": 99.0, "r²SCAN-D4": 92.4, "LC-ωPBE-D3(BJ)": 104.3, "CCSD(T)": 101.3, "ωB97M-V in C-PCM": 111.4}, {"member": "H₃O⁺ (hydrolysis)", "ωB97M-V": 22.3, "PBE0-D3(BJ)": 20.6, "r²SCAN-D4": 18.1, "LC-ωPBE-D3(BJ)": 23.8, "ωB97M-V in C-PCM": 20.6}, {"member": "HF", "ωB97M-V": 35.2, "PBE0-D3(BJ)": 39.3, "r²SCAN-D4": 31.3, "LC-ωPBE-D3(BJ)": 37.0, "CCSD(T)": 43.2, "ωB97M-V in C-PCM": 47.7}, {"member": "F⁻", "ωB97M-V": 120.1, "PBE0-D3(BJ)": 118.4, "r²SCAN-D4": 110.0, "LC-ωPBE-D3(BJ)": 127.2, "CCSD(T)": 125.5, "ωB97M-V in C-PCM": 129.2}, {"member": "HF₂⁻", "ωB97M-V": 68.5, "PBE0-D3(BJ)": 70.8, "r²SCAN-D4": 59.1, "LC-ωPBE-D3(BJ)": 73.0, "ωB97M-V in C-PCM": 82.3}, {"member": "HF with H₃O⁺", "ωB97M-V": -21.8, "PBE0-D3(BJ)": -15.1, "r²SCAN-D4": -20.1, "LC-ωPBE-D3(BJ)": -19.8, "ωB97M-V in C-PCM": -15.1}, {"member": "H₃PO₄", "ωB97M-V": 23.3, "PBE0-D3(BJ)": 18.1, "r²SCAN-D4": 14.5, "LC-ωPBE-D3(BJ)": 20.9, "ωB97M-V in C-PCM": 30.9}, {"member": "water, helped by H₃PO₄", "ωB97M-V": 27.1, "PBE0-D3(BJ)": 21.4, "r²SCAN-D4": 16.7, "LC-ωPBE-D3(BJ)": 22.4, "ωB97M-V in C-PCM": 46.7}], "agreement": {"margin": 4.0, "all methods": {"on_each_member's_sign": {"agree": 9, "disagree": 0}, "on_each_pair's_order": {"agree": 31, "disagree": 0, "too_close_to_tell": 5}}, "PBE0-D3(BJ) against ωB97M-V": {"on_each_member's_sign": {"agree": 9, "disagree": 0}, "on_each_pair's_order": {"agree": 32, "disagree": 0, "too_close_to_tell": 4}, "mean_difference": -0.644, "mean_absolute_difference_as_percent_of_the_mean_size": 7.0, "mean_absolute_difference_in_changes_between_members_as_percent_of_their_mean_size": 10.3}, "r²SCAN-D4 against ωB97M-V": {"on_each_member's_sign": {"agree": 9, "disagree": 0}, "on_each_pair's_order": {"agree": 32, "disagree": 0, "too_close_to_tell": 4}, "mean_difference": -7.13, "mean_absolute_difference_as_percent_of_the_mean_size": 13.2, "mean_absolute_difference_in_changes_between_members_as_percent_of_their_mean_size": 10.2}, "LC-ωPBE-D3(BJ) against ωB97M-V": {"on_each_member's_sign": {"agree": 9, "disagree": 0}, "on_each_pair's_order": {"agree": 32, "disagree": 0, "too_close_to_tell": 4}, "mean_difference": 1.78, "mean_absolute_difference_as_percent_of_the_mean_size": 6.3, "mean_absolute_difference_in_changes_between_members_as_percent_of_their_mean_size": 8.9}, "ωB97M-V in C-PCM against ωB97M-V": {"on_each_member's_sign": {"agree": 9, "disagree": 0}, "on_each_pair's_order": {"agree": 32, "disagree": 0, "too_close_to_tell": 4}, "mean_difference": 10.3, "mean_absolute_difference_as_percent_of_the_mean_size": 18.8, "mean_absolute_difference_in_changes_between_members_as_percent_of_their_mean_size": 12.6}, "CCSD(T) against ωB97M-V": {"on_each_member's_sign": {"agree": 3, "disagree": 0}, "on_each_pair's_order": {"agree": 3, "disagree": 0}, "mean_difference": 5.87, "mean_absolute_difference_as_percent_of_the_mean_size": 7.0, "mean_absolute_difference_in_changes_between_members_as_percent_of_their_mean_size": 4.5}}}, {"quantity": "the free energy of the whole reaction with the neutral reagent, between separate molecules with no explicit water at 25 °C, in kJ/mol", "methods_and_checks": ["Each cluster is a free molecule, whose name gives the bond that breaks after a dash, or as atoms 1 and 2 of its SMILES, and one step's rate isn't a film's etch rate. The functionals' values are def2-TZVPD single points by PySCF 2.15.1, in SMD water unless another continuum is named, on B3LYP-D4's structures, which a learned potential proposed, and with B3LYP-D4's vibrations. Any CCSD(T) is Psi4 1.11's DLPNO, with MP2's correction to the basis limit and ωB97M-V's solvation. The separate reactants are the cluster alone, and the etchant with its waters, each at 1 mol/L but for water, which is pure.", "Against eight measured equilibria, ωB97M-V's net reactions are 28 kJ/mol (109%) too favourable for the four in which HF replaces a borate's OH, and 6 (47%) off on average for the rest.", {"for": ["HF"], "about": "Against the NBS tables (Wagman et al., J. Phys. Chem. Ref. Data 11, Suppl. 2, 1982), ωB97M-V in SMD hydrates a lone HF 14 kJ/mol (43%) too weakly, and a water 4 kJ/mol (16%) too strongly, which by itself makes the side with HF too high."}], "members": [{"member": "water", "ωB97M-V": -46.8, "PBE0-D3(BJ)": -45.0, "r²SCAN-D4": -47.7, "LC-ωPBE-D3(BJ)": -47.4, "CCSD(T)": -43.5, "ωB97M-V in C-PCM": -50.6}, {"member": "HF", "ωB97M-V": -70.4, "PBE0-D3(BJ)": -67.3, "r²SCAN-D4": -73.5, "LC-ωPBE-D3(BJ)": -69.7, "CCSD(T)": -65.5, "ωB97M-V in C-PCM": -73.0}, {"member": "H₃PO₄", "note": "The form of NB(N)OP(=O)(O)O that is used has NH₃(B) and O(P) in place of the named form's NH₂(B) and OH(P), since none was found that is clearly lower by ωB97M-V.", "ωB97M-V": -47.7, "PBE0-D3(BJ)": -49.5, "r²SCAN-D4": -52.1, "LC-ωPBE-D3(BJ)": -51.7, "CCSD(T)": -46.3, "ωB97M-V in C-PCM": -38.7}], "agreement": {"margin": 4.0, "all methods": {"on_each_member's_sign": {"agree": 3, "disagree": 0}, "on_each_pair's_order": {"agree": 2, "disagree": 1}}, "PBE0-D3(BJ) against ωB97M-V": {"on_each_member's_sign": {"agree": 3, "disagree": 0}, "on_each_pair's_order": {"agree": 2, "disagree": 0, "too_close_to_tell": 1}, "mean_difference": 1.03, "mean_absolute_difference_as_percent_of_the_mean_size": 4.1, "mean_absolute_difference_in_changes_between_members_as_percent_of_their_mean_size": 20.8}, "r²SCAN-D4 against ωB97M-V": {"on_each_member's_sign": {"agree": 3, "disagree": 0}, "on_each_pair's_order": {"agree": 2, "disagree": 0, "too_close_to_tell": 1}, "mean_difference": -2.8, "mean_absolute_difference_as_percent_of_the_mean_size": 5.1, "mean_absolute_difference_in_changes_between_members_as_percent_of_their_mean_size": 14.8}, "LC-ωPBE-D3(BJ) against ωB97M-V": {"on_each_member's_sign": {"agree": 3, "disagree": 0}, "on_each_pair's_order": {"agree": 2, "disagree": 0, "too_close_to_tell": 1}, "mean_difference": -1.3, "mean_absolute_difference_as_percent_of_the_mean_size": 3.2, "mean_absolute_difference_in_changes_between_members_as_percent_of_their_mean_size": 19.9}, "CCSD(T) against ωB97M-V": {"on_each_member's_sign": {"agree": 3, "disagree": 0}, "on_each_pair's_order": {"agree": 2, "disagree": 0, "too_close_to_tell": 1}, "mean_difference": 3.2, "mean_absolute_difference_as_percent_of_the_mean_size": 5.8, "mean_absolute_difference_in_changes_between_members_as_percent_of_their_mean_size": 14.8}, "ωB97M-V in C-PCM against ωB97M-V": {"on_each_member's_sign": {"agree": 3, "disagree": 0}, "on_each_pair's_order": {"agree": 2, "disagree": 0, "too_close_to_tell": 1}, "mean_difference": 0.867, "mean_absolute_difference_as_percent_of_the_mean_size": 9.3, "mean_absolute_difference_in_changes_between_members_as_percent_of_their_mean_size": 54.2}}}]}